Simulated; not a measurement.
{"formula": "MgZnSe2", "space_group": "Pna2_1", "property": "point defect", "of": {"defect": "interstitial H"}, "method": {"name": "r²SCAN+rVV10 supercell at one k-point, searched from several starting structures in PBEsol, corrected for its size, and set against HSE06's band edges", "program": "VASP 6.6.1, with our DFT code for the band edges and the permittivity, and pydefect 0.10.1 for the correction", "known_error": "Hydrogen's levels were 0.07 eV from measured ones on average in eight semiconductors, though in wide gaps it came out deep where a shallow state is also seen; formation energies were 0.5 eV off for Schottky and Frenkel pairs, nearly all in halides, and a like calculation of neutral oxygen vacancies was 0.8 eV off."}, "notes": ["Charges from +1 to −1 were calculated, in a supercell of 48 atoms whose images lie 9.7 Å apart. There, at one mean-value k-point, away from Γ, VASP relaxed twelve defect structures with PBEsol, and then, with r²SCAN+rVV10, the best at each charge that the defect held. A relaxation stops, often at its first step in the second functional, once it is predicted to gain under 4 meV more in the first or 8 meV in the second, and that gain is counted. One that runs out of steps may have up to 50 meV left. The size correction (after Kumagai and Oba) uses a static permittivity of 7.7 to 8.1 by axis.", "H₂ is taken as no richer than at 1000 K and 1 bar, and all else is at 0 K.", "Only its likeliest places were calculated, so a lower one may have been missed. Only the nearest neighbours are listed, so longer bonds may be left out. HSE06 often makes so wide a gap too narrow, by a few tenths of an eV or, in the widest, by over 2 eV, so levels may lie further from one edge or both than is given, and one just inside the true gap may be missed. The edges' error also passes into the formation energies of charged states, and of those with a shallow or localised carrier.", "The remaining notes are on the crystal's structure and ground state.", "The gap in r²SCAN+rVV10 is typically 20 to 30% too narrow, by our tests."], "structure": {"cell": {"a": 7.081, "b": 8.201, "c": 6.677}, "sites": [["Mg", "4a", 0.0867, 0.1235, 0], ["Zn", "4a", 0.0802, 0.6258, 0.0021], ["Se", "4a", 0.0743, 0.6182, 0.3691], ["Se", "4a", 0.0912, 0.1324, 0.3847]], "relaxed_in": "r²SCAN+rVV10", "starting_structure": "a calculated one from the Alexandria database"}, "values": {"host_band_gap_eV": 3.12, "stable_charges": [1, -1], "transition_levels": [{"charges": "+1/-1", "above_valence_band_eV": 1.7, "below_conduction_band_eV": 1.43}], "formation_energy_with_fermi_level_at_valence_band_top_eV": {"+1": 0.5, "0": 2.77, "-1": 3.9}, "formation_energy_with_fermi_level_in_mid_gap_eV": 2.06, "growth_for_these_energies": {"favours_the_defect": "most", "chemical_potentials_from_elements_at_0_K_eV": {"H": -0.71}, "in_equilibrium_with": ["H₂ gas at 1000 K and 1 bar"]}}, "ground_state": {"method": "r²SCAN+rVV10", "program": "our DFT code", "energy_above_hull_meV_per_atom": 24, "magnetic_order": "none"}, "notes_on_the_results": {"notes": ["Aligned by the mean electrostatic potential, HSE06's valence-band top lies 0.33 eV below r²SCAN+rVV10's, and its conduction-band bottom 0.15 eV above r²SCAN+rVV10's, whose gap is 2.64 eV with the supercell's settings. Unless it is said below, a deep level stays put while those edges move, so its depth changes by that edge's shift.", "The level (+1/−1) takes more than one electron at once (negative U), and there the charge 0 lies 0.57 eV higher.", "At a charge of +1, it has 1 Se at 1.47 Å, and one Zn atom has moved 0.7 Å away from it. At a charge of −1, it has 1 Zn at 1.67 Å and 2 Mg at 2.10 Å, and one Zn atom has moved 1.0 Å towards it."]}, "run_times": {"this_property": ["Our DFT code, r²SCAN single point, 2 runs (16 atoms): 19 s (36 k-points) and 34 s (96 k-points) on 4 vCPUs (AMD EPYC).", "Our DFT code, r²SCAN single point with band energies (16 atoms, 36 k-points, bands at 72 k-points): 19 s on 16 vCPUs (AMD EPYC).", "Our DFT code, r²SCAN single point with band energies (16 atoms, 36 k-points, bands at 5 k-points): 22 s on 4 vCPUs (AMD EPYC).", "Our DFT code, HSE06 single point (16 atoms, 36 k-points): 2.2 min on 16 vCPUs (AMD EPYC).", "Our DFT code, r²SCAN single point with band energies (16 atoms, 54 k-points, bands at 4 k-points): 27 s on 4 vCPUs (AMD EPYC).", "Our DFT code, r²SCAN DFPT Γ-point phonons, permittivity and Born charges with their ground state (16 atoms, 48 k-points, further k-points of its own for the field's response): 2.1 min on 16 vCPUs (AMD EPYC).", "pydefect, finite-size charge corrections, 12 runs: 2 to 4 s each on 4 vCPUs, summing to 36 s.", "Its runs, timed or not, include those on the perfect crystal, and any on an element, but not those behind its hull of competing phases."]}}